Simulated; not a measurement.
{"series": "Core levels after a step on amorphous SiO₂ with 4.1 OH per nm²: first M(NtBu)₂(NMe₂)₂ binds at O–H and loses NMe₂ as HNMe₂; and in this step the grafted group loses NMe₂ as HNMe₂ to another O–H", "what_changes": "the central atom M", "about": "These values are gathered from the members' own records, and the series may have further members that aren't given here. A pair of members is compared in the methods that have both. The methods disagree on it if two put it in opposite orders, each by more than any stated margin, and it's otherwise too close to tell if one is within that margin. Signs are counted likewise. A percentage is null where the mean size is within the margin. Agreement between methods doesn't show that they're right.", "quantities": [{"quantity": "N 1s binding energy from the clean face's vacuum level, in eV", "methods_and_checks": ["Plane-wave PAW DFT in VASP 6.6.1, as the difference of total energies with and without a core hole, corrected on a surface for the hole's periodic images. Each functional takes the same structure, which r²SCAN+rVV10 in our DFT code relaxed, mostly from a learned potential's proposal. Each element's binding energies are tied to one measured line, so the functionals' agreement on their size shows little, and it's their changes between members that test them. The runs have a frozen core, and on our test molecules r²SCAN's 2p shifts of Al, Si, P and S were on average 6 to 7% larger than all-electron PySCF's, by up to 0.6 eV, and some metals' were off by as large a share or more. A small shift whose initial- and final-state parts nearly cancel can be off by a larger one. A member with unlike atoms of an element gives the sort that its note names. Unless the quantity names an element, that atom can be of another element from one member to the next, as the one that binds comes first. Outside metals each face has its own zero, its vacuum level, so a change of binding energy between faces includes that of their potentials, and spectra wouldn't show it as it stands. Members can differ in their site and coverage, and their own records have the known errors."], "members": [{"member": "Mo", "note": "1s of N in C8H18MoN2, bonded to C and Mo; its sort is unchecked against measurements", "r²SCAN": 403.18, "HSE06": 403.34, "PBEsol": 403.31}, {"member": "W", "note": "1s of N in C8H18N2W, bonded to C and W; its sort is unchecked against measurements", "r²SCAN": 402.91, "HSE06": 403.03, "PBEsol": 403.05}], "agreement": {"margin": 0.1, "all methods": {"on_each_member's_sign": {"agree": 2, "disagree": 0}, "on_each_pair's_order": {"agree": 1, "disagree": 0}}, "HSE06 against r²SCAN": {"on_each_member's_sign": {"agree": 2, "disagree": 0}, "on_each_pair's_order": {"agree": 1, "disagree": 0}, "mean_difference": 0.14, "mean_absolute_difference_as_percent_of_the_mean_size": 0.0, "mean_absolute_difference_in_changes_between_members_as_percent_of_their_mean_size": 14.8}, "PBEsol against r²SCAN": {"on_each_member's_sign": {"agree": 2, "disagree": 0}, "on_each_pair's_order": {"agree": 1, "disagree": 0}, "mean_difference": 0.135, "mean_absolute_difference_as_percent_of_the_mean_size": 0.0, "mean_absolute_difference_in_changes_between_members_as_percent_of_their_mean_size": 3.7}}}, {"quantity": "C 1s binding energy from the clean face's vacuum level, in eV", "methods_and_checks": ["Plane-wave PAW DFT in VASP 6.6.1, as the difference of total energies with and without a core hole, corrected on a surface for the hole's periodic images. Each functional takes the same structure, which r²SCAN+rVV10 in our DFT code relaxed, mostly from a learned potential's proposal. Each element's binding energies are tied to one measured line, so the functionals' agreement on their size shows little, and it's their changes between members that test them. The runs have a frozen core, and on our test molecules r²SCAN's 2p shifts of Al, Si, P and S were on average 6 to 7% larger than all-electron PySCF's, by up to 0.6 eV, and some metals' were off by as large a share or more. A small shift whose initial- and final-state parts nearly cancel can be off by a larger one. A member with unlike atoms of an element gives the sort that its note names. Unless the quantity names an element, that atom can be of another element from one member to the next, as the one that binds comes first. Outside metals each face has its own zero, its vacuum level, so a change of binding energy between faces includes that of their potentials, and spectra wouldn't show it as it stands. Members can differ in their site and coverage, and their own records have the known errors."], "members": [{"member": "Mo", "note": "1s of C in C8H18MoN2, bonded to N and 3 C; the mean of 1 at 291.19 and 1 at 291.72 in r²SCAN; its sort is unchecked against measurements", "r²SCAN": 291.45, "HSE06": 291.56, "PBEsol": 291.52}, {"member": "W", "note": "1s of C in C8H18N2W, bonded to N and 3 C; its sort is unchecked against measurements", "r²SCAN": 291.04, "HSE06": 291.13, "PBEsol": 291.1}], "agreement": {"margin": 0.1, "all methods": {"on_each_member's_sign": {"agree": 2, "disagree": 0}, "on_each_pair's_order": {"agree": 1, "disagree": 0}}, "HSE06 against r²SCAN": {"on_each_member's_sign": {"agree": 2, "disagree": 0}, "on_each_pair's_order": {"agree": 1, "disagree": 0}, "mean_difference": 0.1, "mean_absolute_difference_as_percent_of_the_mean_size": 0.0, "mean_absolute_difference_in_changes_between_members_as_percent_of_their_mean_size": 4.9}, "PBEsol against r²SCAN": {"on_each_member's_sign": {"agree": 2, "disagree": 0}, "on_each_pair's_order": {"agree": 1, "disagree": 0}, "mean_difference": 0.065, "mean_absolute_difference_as_percent_of_the_mean_size": 0.0, "mean_absolute_difference_in_changes_between_members_as_percent_of_their_mean_size": 2.4}}}, {"quantity": "shift from the substrate's own line, of a surface atom that the species has changed, in eV", "methods_and_checks": ["Plane-wave PAW DFT in VASP 6.6.1, as the difference of total energies with and without a core hole, corrected on a surface for the hole's periodic images. Each functional takes the same structure, which r²SCAN+rVV10 in our DFT code relaxed, mostly from a learned potential's proposal. Each element's binding energies are tied to one measured line, so the functionals' agreement on their size shows little, and it's their changes between members that test them. The runs have a frozen core, and on our test molecules r²SCAN's 2p shifts of Al, Si, P and S were on average 6 to 7% larger than all-electron PySCF's, by up to 0.6 eV, and some metals' were off by as large a share or more. A small shift whose initial- and final-state parts nearly cancel can be off by a larger one. A member with unlike atoms of an element gives the sort that its note names. Unless the quantity names an element, that atom can be of another element from one member to the next, as the one that binds comes first. Outside metals each face has its own zero, its vacuum level, so a change of binding energy between faces includes that of their potentials, and spectra wouldn't show it as it stands. Members can differ in their site and coverage, and their own records have the known errors."], "members": [{"member": "Mo", "note": "1s of surface O bonded to Si, and to Mo of the species; the mean of 1 at -1.44 and 1 at -0.96 in r²SCAN; its sort is unchecked against measurements", "r²SCAN": -1.2, "HSE06": -1.16, "PBEsol": -1.09}, {"member": "W", "note": "1s of surface O bonded to Si, and to W of the species; the mean of 1 at -1.16 and 1 at -0.71 in r²SCAN; its sort is unchecked against measurements", "r²SCAN": -0.93, "HSE06": -0.89, "PBEsol": -0.84}], "agreement": {"margin": 0.1, "all methods": {"on_each_member's_sign": {"agree": 2, "disagree": 0}, "on_each_pair's_order": {"agree": 1, "disagree": 0}}, "HSE06 against r²SCAN": {"on_each_member's_sign": {"agree": 2, "disagree": 0}, "on_each_pair's_order": {"agree": 1, "disagree": 0}, "mean_difference": 0.04, "mean_absolute_difference_as_percent_of_the_mean_size": 3.8, "mean_absolute_difference_in_changes_between_members_as_percent_of_their_mean_size": 0.0}, "PBEsol against r²SCAN": {"on_each_member's_sign": {"agree": 2, "disagree": 0}, "on_each_pair's_order": {"agree": 1, "disagree": 0}, "mean_difference": 0.1, "mean_absolute_difference_as_percent_of_the_mean_size": 9.4, "mean_absolute_difference_in_changes_between_members_as_percent_of_their_mean_size": 7.4}}}]}